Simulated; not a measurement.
{"formula": "Ag2MgSnSe4", "space_group": "I-4", "property": "effective masses", "method": {"name": "r²SCAN+rVV10 without spin–orbit coupling or phonons, as the bare bands' conductivity masses, averaged over each edge's carriers at 300 K", "program": "The DFT code and BoltzTraP2 26.3.1"}, "notes": ["A carrier's mass is the harmonic mean over directions.", "The distance to the next band is the least at one k-point, among the states within 0.1 eV of the edge.", "Spin–orbit coupling on its heavy atoms can change the masses markedly.", "The remaining notes are on the crystal's structure and ground state.", "r²SCAN+rVV10 puts Cu's and Ag's filled d levels too high, so such a compound's gap is typically 0.6 to 1.1 eV too narrow, and can close."], "caution": "Some of these results are doubtful; see the notes after them.", "structure": {"cell": {"a": 6.074, "c": 11.695}, "sites": [["Ag", "2a", 0, 0, 0], ["Ag", "2c", 0, 0.5, 0.25], ["Mg", "2b", 0, 0, 0.5], ["Sn", "2d", 0, 0.5, 0.75], ["Se", "8g", 0.2378, 0.2527, 0.6245]], "relaxed_in": "r²SCAN+rVV10", "starting_structure": "a calculated one from the Alexandria database"}, "values": {"electron_mass_mₑ": 0.13, "electron_masses_by_direction_mₑ": {"in the ab plane": 0.14, "along c": 0.12}, "electron_density_of_states_mass_mₑ": 0.12, "effective_density_of_conduction_states_at_300_K_per_cm3": 1.1e+18, "conduction_bottom_at": "Γ", "distance_to_the_next_conduction_band_eV": 1.81, "hole_mass_mₑ": 0.75, "hole_masses_by_direction_mₑ": {"in the ab plane": 1.0, "along c": 0.48}, "hole_density_of_states_mass_mₑ": 0.84, "effective_density_of_valence_states_at_300_K_per_cm3": 1.9e+19, "valence_top_at": "Γ", "distance_to_the_next_valence_band_eV": 0.1}, "ground_state": {"method": "r²SCAN+rVV10", "program": "dft", "energy_above_hull_meV_per_atom": 19, "magnetic_order": "none"}, "notes_on_the_results": {"notes": ["The gap of these bands, 0.73 eV, is well under HSE06's with spin–orbit coupling, 1.25, so a light band's mass is probably too light."], "on_the_method": {"known_error": "These bands' gap is far from HSE06's, which our tests don't cover, and a light band's mass can then be off by a factor of two or more."}}, "run_times": {"this_property": ["r²SCAN+rVV10 single point with band energies (8 atoms, 5×5×5 k-mesh, bands at 39 k-points): 24 s on 4 vCPUs (AMD EPYC).", "r²SCAN+rVV10 single point with band energies, 5 runs (8 atoms, 5×5×5 k-mesh): from 18 s (bands at 200 k-points) to 32 s (bands at 181 k-points) on 16 vCPUs, summing to 2.0 min.", "BoltzTraP2, band interpolation and Boltzmann transport (8 atoms, 4 bands, 656 irreducible k-points): 26 s on 4 vCPUs (AMD EPYC).", "Together these used 36 vCPU-minutes."]}}